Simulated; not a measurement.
{"formula": "KLiSb2S4", "space_group": "Cmcm", "property": "Mössbauer parameters", "of": {"nucleus": "121Sb"}, "method": {"name": "r²SCAN", "program": "dft", "known_error": "In our tests its isomer shifts missed 16 measured ones by 0.5 mm/s on average, and its quadrupole couplings missed 83 measured ones of various elements, three of them Sb's, by 10% in the median."}, "notes": ["The parameters are for atoms at rest. Velocities are for the γ ray of 37.13 keV. The coupling is eQVzz, for the ground level's tabulated quadrupole moment Q of −543 mb (Stone, IAEA, INDC(NDS)-0833, 2021).", "The isomer shift is against InSb, from the density at the nucleus by a straight line that is fitted to the measured shifts of 16 sites. In our tests that line put InSb itself at +0.47 mm/s, and not at zero. How well it ranks similar crystals hasn't been tested.", "Spin–orbit coupling is left out, which can move the gradients at and beside Sb. In our tests it moved some heavy elements' by next to nothing, and Bi's in Bi₂Se₃ by over half.", "The remaining notes are on the crystal's structure and ground state.", "With spin–orbit coupling a gap in r²SCAN is usually too narrow, so it needn't be nearer the real one than the gap without."], "caution": "The crystal's structure or ground state is in some doubt; see the notes after the results.", "values": {"sites": {"Sb": {"isomer_shift_mm_per_s": -8.22, "quadrupole_coupling_mm_per_s": -0.62, "Vzz_1e21_V_per_m2": 1.42, "asymmetry": 0.58, "Vzz_axis": "towards a neighbouring S"}}}, "structure": {"cell": {"a": 4.003, "b": 13.42, "c": 14.034}, "sites": [["K", "4c", 0, 0.1056, 0.25], ["Li", "4c", 0, 0.8359, 0.25], ["Sb", "8f", 0, 0.3665, 0.0624], ["S", "4a", 0, 0, 0], ["S", "4c", 0, 0.4252, 0.25], ["S", "8f", 0, 0.2633, 0.6081]], "relaxed_in": "r²SCAN", "starting_structure": "a calculated one from the Alexandria database"}, "ground_state": {"method": "r²SCAN", "program": "dft", "energy_above_hull_meV_per_atom": 71, "magnetic_order": "none"}, "notes_on_the_results": {"notes": ["By Löwdin's projections, Sb's valence shell holds 1.91 s and 2.27 p electrons, of which the p orbital along the axis of Vzz holds 0.75 electrons, and the two across it 0.76 each on average. These counts move charge from anions to cations, so they compare only between sites with like neighbours, and to about 0.03 electron. In our tests an imbalance of under 0.2 electron followed the gradient poorly. In a few test crystals an s electron was worth about −19 mm/s of shift, and a p electron +1.", "The remaining notes are on the crystal's structure and ground state.", "In r²SCAN, a gap as narrow as this crystal's is often half the real one, or less."]}, "run_times": {"this_property": ["r²SCAN single point with electric field gradients (16 atoms, 96 k-points): 25 s on 4 vCPUs (Intel Xeon).", "r²SCAN single point (16 atoms, 96 k-points): 42 s on 4 vCPUs (Intel Xeon).", "Together these used 4.5 vCPU-minutes."]}}